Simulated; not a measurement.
{"formula": "LiAcPuO5", "space_group": "C2/c", "property": "altermagnetism and spin splitting", "method": {"name": "r²SCAN+U (U = 1 eV on Pu)", "program": "dft", "known_error": "Its classing of a given order agreed with a second analysis for all 137 antiferromagnets in our tests, so it is as sure as the calculated order and structure."}, "notes": ["The values leave out spin–orbit coupling.", "The remaining notes are on the crystal's structure and ground state.", "The moments on plutonium are the spins alone, without the orbital moment, which opposes the spin and is usually as large or larger. The real moments on plutonium, and their order, may be quite different, or they may vanish.", "With spin–orbit coupling a gap in r²SCAN+U is usually too narrow, so it needn't be nearer the real one than the gap without.", "r²SCAN+U can choose the wrong magnetic order, or give one to a crystal that really has none."], "caution": "The crystal's structure or ground state is in some doubt; see the notes after the results.", "structure": {"cell": {"a": 7.075, "b": 9.717, "c": 8.088, "beta": 116.59}, "sites": [["Li", "4e", 0, 0.0587, 0.25], ["Ac", "4e", 0, 0.4268, 0.25], ["Pu", "4c", 0.25, 0.25, 0], ["O", "4e", 0, 0.678, 0.25], ["O", "8f", 0.0486, 0.2057, 0.095], ["O", "8f", 0.2384, 0.4527, 0.0861]], "relaxed_in": "r²SCAN+U (U = 1 eV on Pu)", "starting_structure": "a calculated one from the Alexandria database"}, "values": {"is_altermagnet": false, "largest_spin_moment_within_a_sphere_μB": 2.0, "best_other_order_less_best_altermagnet_meV_per_magnetic_atom": -7.8}, "ground_state": {"method": "r²SCAN+U", "program": "dft", "energy_above_hull_meV_per_atom": 51, "magnetic_order": "antiferromagnetic"}, "notes_on_the_results": {"notes": ["In the calculated order, spins are parallel out to 4.01 Å, and opposed in half of the Pu–Pu pairs at 6.01 Å and in half at 6.32 Å. The real crystal's pattern can be another.", "It isn't an altermagnet, since a translation takes one spin's atoms to the other's, which makes the two spins' bands the same at every k-point. Of the orders that were searched, the best altermagnet lies 7.8 meV per Pu higher. That compares the best order of each sort on the structure and k-points of the search's rougher runs, and so leaves out what each gains by relaxing.", "The remaining notes are on the crystal's structure and ground state.", "The ground state's band edges weren't searched for again with spin–orbit coupling, so its gap with that may be too wide."]}}